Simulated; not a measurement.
{"formula": "Hf2NbGe", "space_group": "P4/mmm", "property": "electric field gradients and quadrupole couplings", "method": {"name": "r²SCAN", "program": "dft", "known_error": "In our tests on 74 crystals, 83 quadrupole couplings of various elements lay typically 10% from the measured ones, and within 25% four times in five, though small ones can be far off."}, "notes": ["The gradients are for atoms at rest. Vzz is the tensor's principal value of largest size. A coupling is the size of eQVzz/h, for the isotope's tabulated quadrupole moment Q (Stone, IAEA, INDC(NDS)-0833, 2021).", "Spin–orbit coupling is left out, which can move the gradients at and beside Hf. In our tests it moved some heavy elements' by next to nothing, and Bi's in Bi₂Se₃ by over half."], "caution": "Some of these results are doubtful; see the notes after them.", "structure": {"cell": {"a": 3.511, "c": 6.138}, "sites": [["Hf", "2g", 0, 0, 0.2569], ["Nb", "1c", 0.5, 0.5, 0], ["Ge", "1d", 0.5, 0.5, 0.5]], "relaxed_in": "r²SCAN", "starting_structure": "a guess, made by putting other elements into a known structure and scaling its cell"}, "values": {"sites": {"Hf": {"Vzz_1e21_V_per_m2": 1.26, "asymmetry": 0.0, "isotope": "177Hf", "quadrupole_coupling_size_MHz": 103, "highest_NQR_line_MHz": 22.0}, "Nb": {"Vzz_1e21_V_per_m2": 9.36, "asymmetry": 0.0, "Vzz_axis": "along c (towards a neighbouring Ge)", "isotope": "93Nb", "quadrupole_coupling_size_MHz": 72.4, "highest_NQR_line_MHz": 12.1}, "Ge": {"Vzz_1e21_V_per_m2": 1.14, "asymmetry": 0.0, "isotope": "73Ge", "quadrupole_coupling_size_MHz": 5.39, "highest_NQR_line_MHz": 0.899}}}, "ground_state": {"method": "r²SCAN", "program": "dft", "energy_above_hull_meV_per_atom": 174, "magnetic_order": "none"}, "notes_on_the_results": {"notes": ["By Löwdin's projections, Nb's d orbitals hold 4.43 electrons, and dxy + dx²−y² − (dxz + dyz)/2 − dz² is +0.10, with z along the axis of Vzz. These counts move charge from anions to cations, so they compare only between sites with like neighbours, and to about 0.03 electron. A positive imbalance makes Vzz more positive, but uneven p orbitals, which aren't counted, often outweigh it.", "At Hf and Ge, a coarser mesh of k-points may change the gradient by up to a quarter, or by 0.04 × 10²¹ V/m² where it is small."]}, "run_times": {"this_property": ["r²SCAN single point with electric field gradients (4 atoms, 13,312 k-points): 21 s on 16 vCPUs (AMD EPYC).", "r²SCAN single point with electric field gradients (4 atoms, 5,202 k-points): 28 s on 4 vCPUs (AMD EPYC).", "r²SCAN single point (4 atoms, 2,744 k-points): 22 s on 4 vCPUs (AMD EPYC).", "Together these used 8.9 vCPU-minutes."]}}